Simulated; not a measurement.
{"formula": "Ca2Ag2Ge", "space_group": "C2/c", "property": "optical response and colour of a metal", "method": {"name": "r²SCAN", "program": "dft", "known_error": "In our tests on 21 metals, its reflectance near 633 nm missed the measured one by 4 percentage points in the median, but by 19 to 28 in copper, TiN and AuAl₂, and in an earlier test by 38 in VN."}, "notes": ["The spectrum is that of independent particles, without local fields or spin–orbit coupling. The free electrons' damping isn't calculated, but taken as 0.1 eV. The transitions between bands are smeared by 0.1 eV, and their lifetimes, which would smooth peaks and dips, are left out.", "A reflectance is a flat surface's at normal incidence, and the colour is that of its mirror reflection in daylight. They and ε are means over polarisations. The film is free-standing and has that mean ε, and the sunlight is AM1.5G. The sphere is far smaller than the wavelength, and a value for a range is a mean over photon energy.", "r²SCAN puts the filled d bands of Ag too high, so any transitions from them begin too low, in a true metal by some tenths of an eV.", "The lowest plasmon is taken as the first energy at which ε₁ rises through zero with an ε₂ under 2, or under 5 if that zero is sharp. The strongest peak of energy loss can lie far higher. Over 8 eV ε₁ often grazes zero, so the plasmon can be many eV wide, and another zero could have counted. Its energy hasn't been tested against measurement."], "structure": {"cell": {"a": 9.961, "b": 5.938, "c": 8.087, "beta": 107.62}, "sites": [["Ca", "8f", 0.1562, 0.126, 0.1483], ["Ag", "8f", 0.1256, 0.3748, 0.485], ["Ge", "4e", 0, 0.7058, 0.25]], "relaxed_in": "r²SCAN", "starting_structure": "a calculated one from the Alexandria database"}, "values": {"unscreened_plasma_energy_of_free_electrons_eV": 2.1, "least_unscreened_plasma_energy_over_polarisations_eV": 1.62, "polarisation_of_plasmon_and_onset": "in the direction in which the crystal conducts best", "lowest_plasmon_eV": 11.25, "interband_onset_eV": null, "reflectance_percent": {"450 nm": 57, "550 nm": 58, "633 nm": 59, "650 nm": 59}, "permittivity_at_633_nm": {"ε1": -5.0, "ε2": 21}, "interband_ε2": {"0.5 eV": 28, "0.75 eV": 29, "1 eV": 34, "1.25 eV": 36, "1.5 eV": 32, "2 eV": 21, "3 eV": 7.9, "5 eV": 4.5}, "plasmonic_quality_−ε1/ε2_at_633_nm": 0.24, "colour_CIELAB": {"L*": 81, "a*": 1, "b*": 2, "C*": 2}, "sunlight_absorbed_by_an_opaque_piece_percent": 42, "daylight_through_a_10_nm_film_percent": 26, "width_of_hyperbolic_range_eV": 0.0, "absorption_of_a_small_sphere_in_water_um2_per_um3": {"400 to 700 nm": 21, "700 to 1350 nm": 4.2}, "mean_interband_ε2_from_800_to_2500_nm": 32}, "ground_state": {"method": "r²SCAN", "program": "dft", "energy_above_hull_meV_per_atom": 55, "magnetic_order": "none"}, "notes_on_the_results": {"notes": ["The free electrons' plasma energy is 2.10 eV (2.5 at 27° from c, 2.1 along b and 1.6 at 45° from a). The plasmon is given for light polarised in the direction in which the crystal conducts best. That polarisation's ε₁ first rises through zero at 0.42 eV, but with an ε₂ of 43 that is too damped to count as a plasmon. The lowest zero that is sharp, or has little loss, is the plasmon at 11.25 eV.", "Up to 8 eV, the mean ε₂ of the transitions between bands has a local peak of 36 at 1.2 eV. For light polarised in the direction in which the crystal conducts best, the ε₂ of the transitions between bands is already over 1 at 0.3 eV, the lowest energy that is looked at, so no onset is given. A clear window, in which it stays under 1 just above the plasmon, is looked for only where the plasmon lies under 5 eV.", "At 633 nm, depending on the polarisation, the reflectance runs from 56 to 62%, a contrast of 6 points.", "The absorption of a small sphere of it in water has no strong, clear peak between 0.5 and 5 eV, but rises to 89 μm² per μm³ by 5 eV. The sphere's plasmon needs ε₁ near −3.5 and a small ε₂.", "From 5.35 eV to 5.97 eV, ε₁ is negative for one polarisation and positive for another, and that is the widest of several such stretches. But to count as hyperbolic it has to be larger in size than ε₂ in both, and no such range is 0.05 eV wide. Within that stretch it comes nearest at 5.72 eV, where ε is −1.2 + 3.8i at 6° from c and 0.49 + 4.1i along b."]}, "run_times": {"this_property": ["r²SCAN single point with independent-particle optics (10 atoms, 240 k-points, 158 bands, k·p interpolation between the k-points): 3.2 min on 4 vCPUs (AMD EPYC)."]}}